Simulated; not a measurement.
{"formula": "Hf4NbSn3", "space_group": "I4/mcm", "property": "Bader charges", "method": {"name": "r²SCAN, with Bader's analysis of the density", "program": "our DFT code", "known_error": "In our tests on over 100 crystals, our DFT code's and VASP's mean charges of an element differed by 0.01 e in the median, and by about 0.3 e at most, in perchlorates, where our DFT code's match a calculation with all the electrons."}, "notes": ["Sites are numbered by element in the order of the structure's list, and are given only where an element's atoms differ by 0.05 e or more.", "A Bader charge is not an oxidation state: in a salt it's usually smaller, and in an alloy it also counts how the atoms share the space.", "Our own script averages the atoms' charges, and gives any maximum of the density on a bond between two like atoms of a non-metal or metalloid to those atoms.", "Electrons between the atoms, as in an electride, count as an atom's unless the density has a maximum there.", "The values leave out spin–orbit coupling."], "values": {"mean_charges_e": {"Hf": 1.01, "Nb": 0.41, "Sn": -1.48}, "charges_of_unlike_sites_e": {"Sn1": -1.42, "Sn2": -1.51}, "mean_basin_volumes_Å3": {"Hf": 17.6, "Nb": 18.5, "Sn": 26.9}}, "structure": {"cell": {"a": 11.036, "c": 5.564}, "sites": [["Hf", "16k", 0.077, 0.2253, 0], ["Nb", "4b", 0, 0.5, 0.25], ["Sn", "4a", 0, 0, 0.25], ["Sn", "8h", 0.1627, 0.6627, 0]], "relaxed_in": "r²SCAN", "starting_structure": "a calculated one from the Alexandria database"}, "ground_state": {"method": "r²SCAN", "program": "our DFT code", "energy_above_hull_meV_per_atom": 12, "magnetic_order": "none"}, "run_times": {"this_property": ["Our DFT code, r²SCAN single point with Bader charges (16 atoms, 320 k-points): 31 s on 16 vCPUs (Intel Xeon)."]}}